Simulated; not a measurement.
{"formula": "ScTiAl2", "space_group": "P4/mmm", "property": "magnetic ground state among collinear orders", "method": {"name": "r²SCAN", "program": "dft", "known_error": "On metals with no moment on V to Ni or in an f shell in our tests, it told rightly whether a magnet has a net moment or is an antiferromagnet in 4 of 7, gave moments to 7 of 18 that have no magnetic order, and made weak magnets' moments several times too large. Its competing phases and elements may have used any of our builds. Put on one zero, their energies agreed within 0.13 meV per atom in nine of ten, but about one magnetic run in fifty ended in another state."}, "notes": ["The moments are spins alone, and a site's is that within a sphere whose radius is about 0.4 of its atom's shortest bond.", "The polarisation is averaged over about 0.1 eV."], "caution": "Some of these results are doubtful; see the notes after them.", "values": {"magnetic_order": "ferrimagnetic", "kind_of_order_is_decided_in_this_method": false, "net_moment_μB_per_formula_unit": 0.0, "site_moments_μB": {"Sc": 0.26, "Ti": -0.29}, "spin_polarisation_at_fermi_level_percent": 28, "list_of_orders": [{"order": "the ground state's order (spins opposed in none of the Sc–Sc pairs at 2.92 Å and all of the Sc–Ti pairs at 4.13 Å)", "energy_meV_per_magnetic_atom": 0}, {"order": "another order (0.1 μB on Ti)", "energy_meV_per_magnetic_atom": 0.1}, {"order": "spins opposed in half of the Sc–Sc pairs at 2.92 Å (no moment on Ti)", "energy_meV_per_magnetic_atom": 7.2}]}, "structure": {"cell": {"a": 2.916, "c": 8.273}, "sites": [["Sc", "1a", 0, 0, 0], ["Ti", "1b", 0, 0, 0.5], ["Al", "2h", 0.5, 0.5, 0.2642]], "relaxed_in": "r²SCAN", "starting_structure": "a calculated one from the Alexandria database"}, "ground_state": {"method": "r²SCAN", "program": "dft", "energy_above_hull_meV_per_atom": 25}, "notes_on_the_results": {"notes": ["Another order lies about as low in the rougher runs, and the net moment is small, so the kind of order isn't decided.", "By their coarse meshes of k-points, the list's energies can be several meV off.", "Spins are parallel out to 2.92 Å, and opposed in all of the Sc–Ti pairs at 4.14 Å and in all at 5.06 Å. DFT often gives a metal weak moments that the real one lacks, so this one's may not be real.", "This is the lowest state found from ten collinear starts. The list's distances and energies, per Sc or Ti atom, are from rougher runs with fewer k-points, on the structure relaxed from parallel spins. Some spins of a parallel start turned over by themselves, so there is no relaxed parallel state to compare with. The list leaves out the state without moments, which lies at +12.1."]}}